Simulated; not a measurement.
{"formula": "KPI4", "space_group": "C2", "property": "spin–orbit splittings at the band edges", "method": {"name": "r²SCAN with spin–orbit coupling", "program": "dft", "known_error": "In our tests on 11 semiconductors with no atom heavier than tellurium, r²SCAN's split-off energies were typically 5% under the measured ones (in Carrier and Wei, arXiv:cond-mat/0403409), while its gaps are usually too narrow, and its spin splittings have had only one test against measurement (Sakano et al., arXiv:1205.3005)."}, "notes": ["The bands, and so the gap, were made self-consistent with spin–orbit coupling, with no atom moved.", "Coordinates of k are in the reciprocal axes of the conventional cell.", "The remaining notes are on the crystal's structure and ground state.", "The gap of a halide in r²SCAN+rVV10 is typically 25 to 35% too narrow, by our tests.", "With spin–orbit coupling a gap in r²SCAN+rVV10 is usually too narrow, so it needn't be nearer the real one than the gap without."], "values": {"r²SCAN_gap_without_the_coupling_eV": 2.03, "r²SCAN_gap_with_the_coupling_eV": 1.88, "valence_top_at": "near k = (0.71, 0, 0.17)", "conduction_bottom_at": "near k = (0.96, 0, 0)", "valence_spin_splitting_meV": 26, "valence_spin_splitting_coefficient_α_eV_Å": 0.14, "conduction_spin_splitting_meV": 6, "conduction_spin_splitting_coefficient_α_eV_Å": 0.16}, "structure": {"cell": {"a": 12.908, "b": 4.622, "c": 8.391, "beta": 103.46}, "sites": [["K", "2a", 0, 0, 0], ["P", "2b", 0, 0.4402, 0.5], ["I", "4c", 0.1273, 0.108, 0.4091], ["I", "4c", 0.138, 0.502, 0.8163]], "relaxed_in": "r²SCAN+rVV10", "starting_structure": "a calculated one from the Alexandria database"}, "ground_state": {"method": "r²SCAN+rVV10", "program": "dft", "energy_above_hull_meV_per_atom": 64, "magnetic_order": "none"}, "notes_on_the_results": {"notes": ["Without the coupling, neither edge is a threefold level that lies clear of the other bands, so no split-off energy is given.", "Spins at the valence edge: the band's two branches lie 26 meV apart. The edge lies 0.170 Å⁻¹ from the zone-boundary point k = (1, 0, 0), where time reversal makes them meet, and 7.5 meV higher than the band there. Near that point they part by 2αk, with a linear coefficient α of 0.14 eV Å roughly along [0 0 1] and next to nothing across it. The edge's offset is partly in a direction with less splitting, and parts the levels only as 0.100 Å⁻¹ would at the largest α. The spins keep mostly to one axis, roughly along [1 0 −2]. Their component along it makes up 99% of their squared length, with each direction of k weighted by its splitting squared. Rashba's pattern makes up 23% of the spins' squared length, with the same weights.", "Spins at the conduction edge: the band's two branches lie 5.8 meV apart. The edge lies 0.021 Å⁻¹ from the zone-boundary point k = (1, 0, 0), where time reversal makes them meet, and 1.5 meV lower than the band there. Near that point they part by 2αk, with a linear coefficient α of 0.16 eV Å along [1 0 1], 0.07 along [0 1 0], and next to nothing at right angles to both. The spins mix Rashba's pattern with Dresselhaus's. Their component along any one axis makes up at most 83% of their squared length, with each direction of k weighted by its splitting squared. But the spin–orbit field that splits the branches keeps less to one axis than the spins do, since they follow it more fully along some axes than along others. The field's share, which is the largest α² over the sum of α² along α's three principal axes, is 79%, and counts as the overall share. Rashba's pattern makes up 41% of the spins' squared length, with the same weights.", "The remaining notes are on the crystal's structure and ground state.", "The crystal's relaxation began in space group P1 with 6 atoms in the primitive cell, and ended within 0.03 Å of the higher symmetry of space group C2."]}, "run_times": {"this_property": ["r²SCAN single point, 2 runs (6 atoms): 7 s (48 k-points) and 17 s (160 k-points) on 4 vCPUs (AMD EPYC).", "r²SCAN single point with band energies (6 atoms, 48 k-points, bands at 153 k-points): 5 s on 16 vCPUs (AMD EPYC).", "r²SCAN single point with band energies (6 atoms, 48 k-points, bands at 30 k-points): 10 s on 4 vCPUs (AMD EPYC).", "r²SCAN+SOC single point with band energies (6 atoms, 48 k-points, with a search for the band edges over many further k-points): 40 s on 16 vCPUs (Intel Xeon).", "Together these used 14 vCPU-minutes."]}}